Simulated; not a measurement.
{"formula": "Ag3Au3Al2", "space_group": "Pmmm", "property": "relaxed structure and formation energy", "method": {"name": "r²SCAN", "program": "dft", "known_error": "On alloys and other crystals with few anions or none in our tests, it missed measured formation enthalpies by 0.05 eV per atom and volumes by 1.5% on average. Its competing phases and elements may have used any of our builds. Put on one zero, their energies agreed within 0.13 meV per atom in nine of ten, but about one magnetic run in fifty ended in another state."}, "notes": ["DFT took every step of the relaxation. No distortion of lower symmetry was looked for, except any that an order of spins or orbitals brings, so the crystal may be unstable against one.", "The values with spin–orbit coupling rest on a further run, with no atom moved. All the others leave it out.", "The hull is built from a list of measured and predicted phases of these elements, in the same method. Most of those were relaxed by a learned potential and then loosely by DFT, which in a few left the potential's cell as it was.", "In our tests the cohesive energies of 22 transition metals missed by 0.4 eV per atom on average, and a compound carries its elements' errors in proportion.", "The states at the Fermi level are averaged over about 0.1 eV.", "A label such as Ag1 counts that element's sites, in the structure's order.", "The formation energy is relative to fcc Ag, fcc Au and fcc Al."], "caution": "Some of these results are doubtful; see the notes after them.", "structure": {"cell": {"a": 4.528, "b": 4.604, "c": 6.435}, "sites": [["Ag", "1a", 0, 0, 0], ["Ag", "2s", 0.5, 0, 0.2474], ["Au", "1c", 0, 0, 0.5], ["Au", "1f", 0.5, 0.5, 0], ["Au", "1h", 0.5, 0.5, 0.5], ["Al", "2r", 0, 0.5, 0.2576]], "relaxed_in": "r²SCAN", "before_relaxation": {"source": "a calculated one from the Alexandria database", "space_group": "Pmmm", "cell": {"a": 4.54, "b": 4.612, "c": 6.605}, "sites": [["Ag", "1a", 0, 0, 0], ["Ag", "2s", 0.5, 0, 0.2482], ["Au", "1c", 0, 0, 0.5], ["Au", "1f", 0.5, 0.5, 0], ["Au", "1h", 0.5, 0.5, 0.5], ["Al", "2r", 0, 0.5, 0.2575]]}}, "values": {"formation_energy_eV_per_atom": -0.156, "energy_above_hull_meV_per_atom": 78, "cohesive_energy_eV_per_atom": 3.41, "band_gap_eV": 0.0, "states_at_fermi_level_per_eV_per_atom": 0.26, "unenhanced_sommerfeld_coefficient_mJ_per_K2_per_mol_of_atoms": 0.6, "density_g_per_cm3": 11.99, "volume_Å3_per_atom": 16.77, "magnetic_order": "none", "formation_energy_with_spin_orbit_eV_per_atom": -0.163, "band_gap_with_spin_orbit_eV": 0.0, "states_at_fermi_level_with_spin_orbit_per_eV_per_atom": 0.26, "dimensions_of_bonding": 3, "is_polar": false, "nearest_neighbours_Å": {"Au–Al": 2.75, "Ag–Ag": 2.77, "Ag–Au": 2.79}, "neighbours": {"Ag1": "4 Ag at 2.77 Å, 4 Al at 2.84 Å and 6 Au (2 at 3.22 and 4 at 3.23 Å)", "Ag2": "4 Ag (2 at 2.77, 1 at 3.18 and 1 at 3.25 Å), 6 Au (2 at 2.79, 2 at 2.80 and 2 at 2.82 Å) and 4 Al at 3.23 Å", "Au1": "4 Al at 2.78 Å, 6 Ag (4 at 2.79 and 2 at 3.22 Å) and 4 Au at 3.23 Å", "Au2": "8 Ag (4 at 2.80 and 4 at 3.23 Å), 4 Al at 2.81 Å and 2 Au at 3.22 Å", "Au3": "4 Al at 2.75 Å, 4 Ag at 2.82 Å and 6 Au (2 at 3.22 and 4 at 3.23 Å)", "Al": "6 Au (2 at 2.75, 2 at 2.78 and 2 at 2.81 Å), 6 Ag (2 at 2.84 and 4 at 3.23 Å) and 2 Al at 3.12 and 3.32 Å"}, "lowest_mixture_of_other_formulas": [{"formula": "Ag3Au", "space_group": "Pm-3m", "share_of_atoms": 0.5, "formation_energy_eV_per_atom": -0.059, "structure_is_from": "the Materials Project"}, {"formula": "Au7Al4", "space_group": "P2_1/m", "share_of_atoms": 0.275, "formation_energy_eV_per_atom": -0.349, "structure_is_from": "our own calculations"}, {"formula": "AuAl2", "space_group": "Fm-3m", "share_of_atoms": 0.225, "formation_energy_eV_per_atom": -0.483, "structure_is_from": "the Materials Project"}], "energy_above_that_mixture_meV_per_atom": 78}, "notes_on_the_results": {"notes": ["In a separate calculation of its elastic constants at 0 K, a strain lowered the structure's energy, so it came out mechanically unstable. These values are for it undistorted.", "Another structure of this formula, one from Alexandria in space group P-62m, lies 72 meV per atom below the crystal. That structure has a formation energy of −0.228 eV per atom and 16.9 Å³ per atom, and is listed with 8 atoms in its primitive cell. On its own mesh of k-points, that structure's gap is zero in r²SCAN.", "No lower state came from starting with parallel spins."]}, "run_times": {"relaxation_and_ground_state": ["The learned potential PET-MAD, first guess at the structure, which DFT may not use (8 atoms): 13 s on 4 vCPUs (AMD EPYC).", "r²SCAN single point, 10 runs (8 atoms): from 13 s (240 k-points, light settings) to 28 s (640 k-points) on 4 vCPUs (Intel Xeon), summing to 3.2 min.", "r²SCAN relaxation, 4 runs (8 atoms): from 14 s (280 k-points, 7 steps) to 29 s (640 k-points, 10 steps) on 16 vCPUs (Intel Xeon), summing to 76 s.", "r²SCAN relaxation (8 atoms, 100 k-points, 5 steps): 12 s on 4 vCPUs (Intel Xeon).", "r²SCAN single point with band energies (8 atoms, 350 k-points, bands at 284 k-points): 13 s on 16 vCPUs (Intel Xeon).", "r²SCAN single point with density of states (8 atoms, 245 k-points, 1,960-point k-mesh for the density of states): 15 s on 16 vCPUs (Intel Xeon).", "r²SCAN+SOC single point with density of states (8 atoms, 245 k-points, 1,960-point k-mesh for the density of states): 32 s on 16 vCPUs (Intel Xeon).", "Together these used 51 vCPU-minutes."]}}